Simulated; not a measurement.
{"material": "NiAl(110) on La₂SiO₅(−101) (X1 oxyorthosilicate structure)", "family": "metal films on ceramics with which they would react", "design": {"metal": "NiAl(110)", "substrate": "La2SiO5(-101)"}, "interface": "NiAl(110) on La₂SiO₅(−101) (X1 oxyorthosilicate structure)", "metal_structure": "caesium chloride", "model": "A clean film on a clean face, at 0 K. It is strained to a common cell with at least six of its atoms to a layer, and never to a smaller one or a multiple of that, even where the two lattices match, so it usually meets the face at many different sites. The work of adhesion is the work to part them, or twice the metal's surface energy if that is less. The contact angle follows from it by the Young–Dupré equation.", "method": "r²SCAN+rVV10 with PAW at 450 eV, in the DFT code. The learned potential PET-MAD searched for the face's reconstruction and the film's placing, and DFT relaxed the lowest that it found, with the ceramic's lower half held and the film's outer layers rigid. There is no dipole correction. Each material's crystal and surface energy, and an insulator's band edges, were calculated once beforehand, and aren't among this design's timed runs.", "check_against_measurements": {"summary": "This method failed its check. On 45 pairs that would react, changes in the work of adhesion were 1.3 J/m² from those of liquid drops, mostly read at second hand, where 0.45 was allowed and predicting none gives 0.94. Under half of the large changes had the right sign. The drops' works were divided by 0.78, for temperature. A real drop lies on the products of its reaction, while this film lies on the unreacted crystal. The angle was not scored, and the height and any barrier are unchecked.", "properties": {}}, "warnings": ["The film is perfectly ordered, and none of its elements is let gather at a face. Its contact angle is only formal."], "work_of_adhesion_J_per_m2": 1.27, "work_to_part_J_per_m2": 1.27, "work_to_part_before_sides_relax_J_per_m2": 1.66, "work_to_part_by_PET_MAD_J_per_m2": 0.91, "given_back_as_sides_relax_J_per_m2": {"film": 0.14, "ceramic": 0.25}, "contact_angle_degrees": 111, "metal_surface_energy_J_per_m2": 2.0, "ceramic_surface_energy_mean_of_both_faces_J_per_m2": 0.92, "first_layer_above_highest_ceramic_atom_angstrom": 1.97, "first_layer_to_nearest_ceramic_atom": {"Al–O": {"least_angstrom": 1.88, "mean_angstrom": 2.42, "film_atoms": 6, "film_atoms_near_the_least": 4, "near_means_within_angstrom": 0.35}, "Al–La": {"least_angstrom": 3.37, "mean_angstrom": 3.54, "film_atoms": 6, "film_atoms_near_the_least": 5, "near_means_within_angstrom": 0.35}, "Al–Si": {"least_angstrom": 3.07, "mean_angstrom": 3.81, "film_atoms": 6, "film_atoms_near_the_least": 3, "near_means_within_angstrom": 0.35}, "Ni–O": {"least_angstrom": 2.96, "mean_angstrom": 3.22, "film_atoms": 6, "film_atoms_near_the_least": 4, "near_means_within_angstrom": 0.35}, "Ni–La": {"least_angstrom": 2.98, "mean_angstrom": 3.44, "film_atoms": 6, "film_atoms_near_the_least": 3, "near_means_within_angstrom": 0.35}, "Ni–Si": {"least_angstrom": 3.58, "mean_angstrom": 4.19, "film_atoms": 6, "film_atoms_near_the_least": 2, "near_means_within_angstrom": 0.35}}, "in_the_top_angstrom_of_a_cell_of_the_bare_face": "5 O and 2 La", "area_angstrom2": 72.4, "film_principal_strains": [0.0663, -0.0195], "angle_as_laid_between_film_shortest_in_plane_bond_and_face_shortest_repeat_degrees": 18.0, "k_mesh": [4, 3, 1], "electron_barrier_with_HSE06_edges_eV": 2.43, "ceramic_HSE06_gap_on_its_mesh_eV": 6.28, "barrier_range_over_the_middle_atoms_eV": 0.35, "barrier_definition": "The bulk's HSE06 conduction edge, lined up on the electrostatic potential at the slab's middle atoms, less the slab's r²SCAN+rVV10 Fermi level. The range is the span of those atoms' line-ups. That span is between single sites of a thin, relaxed slab, and isn't the mean's error. In 173 test designs the innermost atoms alone moved the mean by at most about 0.25 eV.", "bulk_HSE06_and_r2SCAN_edges_seconds_on_16_CPUs": 377, "crystals": ["La₂SiO₅ is indexed in P21/c, with a = 9.288 Å, b = 7.463 Å, c = 7.031 Å, β = 108.5°, as DFT relaxed it. It started from the Materials Project's entry mp-5152, which PET-MAD relaxed first.", "NiAl is indexed in Pm-3m, with a = 2.857 Å, as DFT relaxed it. It started from the Crystallography Open Database's entry 9008802, which PET-MAD relaxed first."], "structure_relaxed_by_PET_MAD": {"cell_angstrom": [[0.0, 7.463, 0.0], [-9.705, 0.0, 0.0], [0.0, 0.0, 30.651]], "elements": ["O", "O", "O", "O", "O", "La", "La", "Si", "Si", "La", "La", "O", "O", "O", "O", "O", "O", "O", "O", "O", "O", "La", "La", "Si", "Si", "La", "La", "O", "O", "O", "O", "O", "O", "O", "O", "O", "O", "La", "La", "Si", "Si", "La", "La", "O", "O", "O", "O", "O", "O", "O", "O", "O", "O", "La", "La", "Si", "Si", "La", "La", "O", "O", "O", "O", "O", "Al", "Al", "Al", "Al", "Al", "Al", "Ni", "Ni", "Ni", "Ni", "Ni", "Ni", "Al", "Al", "Al", "Al", "Al", "Al", "Ni", "Ni", "Ni", "Ni", "Ni", "Ni", "Al", "Al", "Al", "Al", "Al", "Al", "Ni", "Ni", "Ni", "Ni", "Ni", "Ni", "Al", "Al", "Al", "Al", "Al", "Al", "Ni", "Ni", "Ni", "Ni", "Ni", "Ni"], "positions_angstrom": [[-1.15, 0.616, 5.5], [-4.599, 3.894, 5.762], [-7.136, 2.738, 5.928], [-2.465, 5.598, 6.047], [-7.154, 6.542, 6.165], [-2.511, 2.685, 6.361], [-8.574, 0.905, 6.425], [-1.699, 6.926, 6.542], [-5.698, 3.066, 6.633], [-8.412, 4.7, 6.858], [-4.842, 6.151, 6.825], [-0.263, 2.878, 7.126], [-4.922, 1.775, 7.206], [-0.341, 6.518, 7.402], [-2.771, 0.322, 7.454], [-6.142, 4.211, 7.765], [-2.663, 3.203, 8.635], [-6.057, 7.144, 8.937], [-8.469, 0.986, 8.927], [-3.936, 5.603, 9.116], [-8.627, 4.664, 9.195], [-3.975, 1.092, 9.443], [-0.358, 2.798, 9.576], [-3.194, 4.318, 9.734], [-7.126, 0.577, 9.789], [-0.274, 6.537, 9.946], [-6.35, 4.889, 10.086], [-1.666, 0.945, 10.34], [-6.379, 1.868, 10.385], [-1.83, 4.703, 10.556], [-4.241, 3.455, 10.637], [-7.688, 6.955, 10.896], [-4.146, 0.54, 11.901], [-7.55, 3.996, 12.122], [-0.259, 2.757, 12.148], [-5.415, 5.638, 12.406], [-0.421, 6.539, 12.404], [-5.463, 2.565, 12.674], [-1.822, 0.959, 12.757], [-4.645, 6.902, 13.026], [-8.614, 3.124, 13.005], [-1.739, 4.696, 13.131], [-7.847, 6.393, 13.249], [-3.172, 2.822, 13.565], [-7.888, 1.824, 13.617], [-3.262, 6.528, 13.82], [-5.659, 0.286, 13.997], [-9.19, 4.222, 14.087], [-5.72, 3.046, 15.053], [-8.945, 7.198, 15.314], [-1.614, 1.059, 15.392], [-6.993, 5.505, 15.377], [-1.814, 4.718, 15.587], [-6.814, 1.123, 16.095], [-3.245, 2.882, 15.923], [-6.104, 4.335, 15.993], [-0.312, 0.55, 16.203], [-3.189, 6.582, 16.423], [-9.298, 4.816, 16.413], [-4.498, 1.13, 16.953], [-9.196, 1.706, 16.996], [-4.653, 4.819, 16.475], [-7.065, 3.621, 17.128], [-0.871, 6.831, 17.211], [-9.055, 9.088, 18.907], [-13.965, 8.827, 18.81], [-10.617, 6.546, 19.061], [-17.01, 11.4, 18.971], [-15.465, 6.435, 19.186], [-12.15, 11.484, 19.16], [-9.745, 11.561, 19.316], [-14.549, 11.489, 19.306], [-11.536, 9.035, 19.32], [-8.15, 6.44, 19.286], [-16.375, 8.793, 19.348], [-13.051, 6.434, 19.359], [-10.604, 10.235, 21.16], [-15.453, 10.182, 21.104], [-12.216, 7.736, 21.176], [-8.97, 12.72, 21.191], [-17.079, 7.662, 21.217], [-13.835, 12.666, 21.214], [-8.177, 10.203, 21.102], [-13.047, 10.189, 21.162], [-9.783, 7.786, 21.051], [-16.261, 12.616, 21.151], [-14.635, 7.74, 21.151], [-11.398, 12.733, 21.177], [-8.98, 8.959, 23.13], [-13.832, 8.959, 23.13], [-10.597, 6.471, 23.13], [-17.067, 11.447, 23.13], [-15.45, 6.471, 23.13], [-12.215, 11.447, 23.13], [-9.789, 11.447, 23.13], [-14.641, 11.447, 23.13], [-11.406, 8.959, 23.13], [-8.171, 6.471, 23.13], [-16.258, 8.959, 23.13], [-13.024, 6.471, 23.13], [-10.597, 10.203, 25.151], [-15.45, 10.203, 25.151], [-12.215, 7.715, 25.151], [-8.98, 12.691, 25.151], [-17.067, 7.715, 25.151], [-13.832, 12.691, 25.151], [-8.171, 10.203, 25.151], [-13.024, 10.203, 25.151], [-9.789, 7.715, 25.151], [-16.258, 12.69, 25.151], [-14.641, 7.715, 25.151], [-11.406, 12.69, 25.151]]}, "structure_relaxed_by_DFT": {"cell_angstrom": [[0.0, 7.463, 0.0], [-9.705, 0.0, 0.0], [0.0, 0.0, 30.651]], "elements": ["O", "O", "O", "O", "O", "La", "La", "Si", "Si", "La", "La", "O", "O", "O", "O", "O", "O", "O", "O", "O", "O", "La", "La", "Si", "Si", "La", "La", "O", "O", "O", "O", "O", "O", "O", "O", "O", "O", "La", "La", "Si", "Si", "La", "La", "O", "O", "O", "O", "O", "O", "O", "O", "O", "O", "La", "La", "Si", "Si", "La", "La", "O", "O", "O", "O", "O", "Al", "Al", "Al", "Al", "Al", "Al", "Ni", "Ni", "Ni", "Ni", "Ni", "Ni", "Al", "Al", "Al", "Al", "Al", "Al", "Ni", "Ni", "Ni", "Ni", "Ni", "Ni", "Al", "Al", "Al", "Al", "Al", "Al", "Ni", "Ni", "Ni", "Ni", "Ni", "Ni", "Al", "Al", "Al", "Al", "Al", "Al", "Ni", "Ni", "Ni", "Ni", "Ni", "Ni"], "positions_angstrom": [[-1.15, 0.616, 5.5], [-4.599, 3.894, 5.762], [-7.136, 2.738, 5.928], [-2.465, 5.598, 6.047], [-7.154, 6.542, 6.165], [-2.511, 2.685, 6.361], [-8.574, 0.905, 6.425], [-1.699, 6.926, 6.542], [-5.698, 3.066, 6.633], [-8.412, 4.7, 6.858], [-4.842, 6.151, 6.825], [-0.263, 2.878, 7.126], [-4.922, 1.775, 7.206], [-0.341, 6.518, 7.402], [-2.771, 0.322, 7.454], [-6.142, 4.211, 7.765], [-2.663, 3.203, 8.635], [-6.057, 7.144, 8.937], [-8.469, 0.986, 8.927], [-3.936, 5.603, 9.116], [-8.627, 4.664, 9.195], [-3.975, 1.092, 9.443], [-0.358, 2.798, 9.576], [-3.194, 4.318, 9.734], [-7.126, 0.577, 9.789], [-0.274, 6.537, 9.946], [-6.35, 4.889, 10.086], [-1.666, 0.945, 10.34], [-6.379, 1.868, 10.385], [-1.83, 4.703, 10.556], [-4.241, 3.455, 10.637], [-7.688, 6.955, 10.896], [-4.135, 0.519, 11.873], [-7.53, 3.992, 12.105], [-0.24, 2.736, 12.115], [-5.422, 5.624, 12.396], [-0.415, 6.534, 12.385], [-5.455, 2.543, 12.667], [-1.814, 0.947, 12.761], [-4.628, 6.881, 13.003], [-8.591, 3.1, 12.976], [-1.711, 4.673, 13.125], [-7.826, 6.389, 13.251], [-3.156, 2.811, 13.556], [-7.849, 1.791, 13.553], [-3.236, 6.504, 13.785], [-5.621, 0.28, 13.989], [-9.167, 4.178, 14.078], [-5.728, 3.061, 15.029], [-8.936, 7.215, 15.282], [-1.614, 1.057, 15.381], [-6.987, 5.532, 15.369], [-1.807, 4.701, 15.56], [-6.807, 1.128, 16.075], [-3.255, 2.887, 15.913], [-6.104, 4.349, 15.976], [-0.3, 0.554, 16.186], [-3.175, 6.59, 16.392], [-9.282, 4.813, 16.4], [-4.512, 1.126, 16.954], [-9.176, 1.713, 16.975], [-4.65, 4.834, 16.456], [-7.07, 3.638, 17.115], [-0.847, 6.83, 17.199], [-9.064, 9.111, 18.891], [-13.966, 8.802, 18.831], [-10.622, 6.535, 19.055], [-17.0, 11.393, 18.97], [-15.469, 6.432, 19.183], [-12.141, 11.486, 19.163], [-9.74, 11.57, 19.308], [-14.538, 11.531, 19.309], [-11.536, 9.038, 19.303], [-8.151, 6.454, 19.279], [-16.389, 8.762, 19.346], [-13.045, 6.428, 19.363], [-10.608, 10.231, 21.137], [-15.455, 10.172, 21.059], [-12.216, 7.74, 21.145], [-8.967, 12.724, 21.16], [-17.086, 7.654, 21.209], [-13.831, 12.668, 21.208], [-8.182, 10.193, 21.086], [-13.054, 10.187, 21.151], [-9.785, 7.795, 21.035], [-16.257, 12.609, 21.145], [-14.641, 7.732, 21.155], [-11.395, 12.73, 21.184], [-8.982, 8.956, 23.102], [-13.834, 8.956, 23.102], [-10.599, 6.468, 23.102], [-17.069, 11.443, 23.102], [-15.452, 6.468, 23.102], [-12.217, 11.443, 23.102], [-9.791, 11.443, 23.102], [-14.643, 11.443, 23.102], [-11.408, 8.956, 23.102], [-8.173, 6.468, 23.102], [-16.26, 8.956, 23.102], [-13.026, 6.468, 23.102], [-10.599, 10.2, 25.122], [-15.452, 10.2, 25.122], [-12.217, 7.712, 25.122], [-8.982, 12.687, 25.122], [-17.069, 7.712, 25.122], [-13.834, 12.687, 25.122], [-8.173, 10.2, 25.122], [-13.026, 10.2, 25.122], [-9.791, 7.712, 25.122], [-16.26, 12.687, 25.122], [-14.643, 7.712, 25.122], [-11.408, 12.687, 25.122]]}, "notes_on_the_results": {"warnings": ["By PET-MAD's energies of known phases, these two would react, by 0.10 eV an atom. This is their contact before any new phase has grown."]}, "run_times": ["search of a film's placings with PET-MAD (112 atoms): 160 s on 16 vCPUs (AMD EPYC).", "r²SCAN+rVV10 relaxation of a slab, 5 runs (48 to 112 atoms): 62 to 291 s each on 16 vCPUs (AMD EPYC, Intel Xeon).", "r²SCAN+rVV10 levels of a slab (112 atoms): 68 s on 16 vCPUs (AMD EPYC)."]}